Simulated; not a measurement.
{"material": "amorphous SiO₂/largely crystalline HfO₂ with an oxide layer of 50% Ge and 50% Ho", "family": "dipole layers between amorphous silica and largely crystalline hafnia", "design": {"dopant": "Ho", "codopant": "Ge", "share": 50}, "added_cations_1e14_per_cm2": {"Ge": 3.63, "Ho": 3.63}, "method": "Learned potentials made this structure. NEP89 quenched the two films, and PET-MAD relaxed them, and then, with every mass set to 25 u, melted the middle of the stack at 5000 K, held it at 3200 K for 4.5 ps, cooled it to 1400 K in 9 ps and then to 100 K, and relaxed it. r²SCAN in our DFT code at 500 eV (PAW, Γ point, dipole correction) then relaxed it for up to 12 steps, towards 0.12 eV/Å. Atoms tagged 0 stayed where the potentials put them, and those tagged 2 moved as one body. The undoped stacks' and crystalline oxides' values were calculated beforehand in our DFT code, with the same PAW files. A threshold shift is the vacuum step of a blank, which is the same stack with a layer of HfO₂, less this stack's. The learned potential is poor for open 4f shells, so it melted Y in place of Ho, and only the DFT relaxation tells the two apart. There Ho is trivalent, with its 4f electrons held in the core, so their levels are left out of the gap.", "check_against_measurements": "This method missed its check: for six elements, differences between mean shifts were 0.32 V off, where 0.25 was allowed and predicting no change gives 0.44. That supports a large change's direction, and not its size. The other quantities are unchecked. No measured shift was compared for Ge. No measured shift was compared for Ho.", "limits": "There is no silicon channel, gate metal or fixed charge, and the layer was put at the interface by hand. The potentials have no explicit long-range electrostatics. PET-MAD's energies favour large dipoles more than r²SCAN's do, so it probably exaggerates differences between layers. The slab's free faces can set its gap. The melt's height is fixed by an assumed volume for each oxide, which the added thickness mostly repeats.", "note": "This is one small glass. Its step scatters from glass to glass by 0.6 to 1.2 V, depending on the layer, so only the mean of many is a prediction. A state's shares are as our DFT code divides it among the atoms, and another division would give other shares.", "caution": "Some of these results are doubtful; see the notes after them.", "zero_of_the_shifts": "The blank only adds HfO₂ to HfO₂, which should shift nothing, yet its vacuum step lies 0.26 ± 0.05 V from that of the stack with no layer, for an unknown cause. So the zero of these shifts is unsure by about that much, and those from the blank were mostly more negative than the measured ones. This layer's mean shift is negative from the blank and positive from the stack with no layer, so the calculation doesn't show which way it moves a threshold.", "threshold_shift_of_all_cells_V": {"mean": -0.225, "standard_error": 0.069, "cells": 126, "mean_from_the_stack_with_no_layer": 0.033}, "r2SCAN": {"vacuum_step_hafnia_less_silica_eV": 0.353, "slab_gap_eV": 3.385, "highest_filled_state_shares": {"Si": 0.0, "O": 0.95, "Hf": 0.04, "Ho": 0.01, "Ge": 0.0}, "lowest_empty_state_shares": {"Si": 0.11, "O": 0.66, "Hf": 0.05, "Ho": 0.03, "Ge": 0.16}, "threshold_shift_V": -1.893, "largest_force_left_eV_per_angstrom": 0.081, "dopants": {"Ge": {"effective_coordination_number": 3.97, "oxygen_bond_angstrom": 1.753, "share_of_its_oxygens_on_Si": 0.4, "share_of_its_oxygens_on_Hf": 0.47}, "Ho": {"effective_coordination_number": 6.02, "oxygen_bond_angstrom": 2.281, "share_of_its_oxygens_on_Si": 0.17, "share_of_its_oxygens_on_Hf": 0.79}}, "Si_O_Si_bridges": 43, "oxygens_on_one_Si": 10, "O_O_bonds": 0}, "structure_from_the_learned_potentials": {"cell_angstrom": [10.5, 10.5, 30.0], "elements": "Si O Si O O O O Si Si Si O Si Si O O O O O Si O O O Si Si O O Si O O Si Si O Si O O O O O Si O O Si O O O O O Si Si O O O O Si Si O O O O O O Si Si O O O O Si O Si O O O Hf Hf O Hf Hf O Hf Hf O O O O O O O O O Hf Hf Hf O O O O O O O Hf Hf Hf Hf O O O O Hf O O O Hf O O Hf O O O O O Hf O O O O O Hf O O O O Hf O Hf Hf Hf Hf O O O O O Hf Ho O Ge O O O O O O O O O Ge O Ho Ge O Ge Ho O Ho O", "tags": "1111100100001101100111010101011000010011100001010010110000011100101110112221112112112111112221111212111212121111121222121121221211121111121112211111111111111111111111", "positions_angstrom": [[7.555, 6.572, 10.231], [2.513, 0.519, 14.874], [4.096, 7.88, 11.674], [8.585, 0.883, 14.05], [4.54, 2.283, 10.274], [4.228, 0.771, 6.337], [3.615, 0.023, 8.692], [0.007, 6.643, 10.477], [8.544, 1.323, 6.453], [1.654, 8.799, 6.957], [7.317, 7.693, 6.434], [6.32, 3.353, 6.489], [1.196, 8.744, 12.423], [6.906, 2.862, 10.558], [10.498, 6.438, 8.878], [0.767, 9.076, 16.244], [0.475, 5.261, 11.219], [3.289, 8.769, 6.788], [4.272, 9.977, 7.307], [7.215, 10.46, 10.226], [9.237, 3.726, 10.222], [0.592, 10.257, 12.404], [1.027, 1.058, 6.168], [5.698, 3.129, 9.485], [3.034, 5.487, 8.354], [7.368, 5.284, 11.215], [7.544, 6.204, 7.077], [6.639, 7.837, 10.575], [8.376, 9.32, 8.317], [9.105, 2.437, 14.134], [8.015, 3.782, 11.311], [3.107, 3.1, 7.463], [0.102, 6.146, 7.299], [7.594, 2.522, 5.904], [7.888, 10.376, 6.037], [8.484, 3.246, 12.776], [9.104, 5.886, 6.77], [1.35, 9.315, 8.499], [0.316, 3.762, 10.57], [9.767, 0.397, 10.246], [2.85, 8.791, 12.325], [2.081, 4.222, 7.998], [1.308, 1.248, 7.774], [0.946, 4.78, 6.991], [2.177, 1.953, 5.39], [5.193, 3.886, 12.649], [8.712, 1.345, 8.098], [6.734, 9.299, 11.274], [7.343, 9.203, 7.037], [6.665, 4.953, 6.497], [5.414, 1.92, 19.61], [1.139, 9.95, 5.91], [0.245, 2.51, 14.201], [3.889, 5.582, 9.734], [8.544, 0.18, 9.221], [5.803, 9.532, 7.429], [6.145, 2.661, 7.968], [0.892, 7.412, 6.649], [7.179, 6.339, 8.656], [0.88, 7.839, 11.123], [1.298, 3.64, 9.302], [0.487, 0.855, 11.202], [2.012, 0.276, 8.885], [4.918, 3.121, 5.652], [3.153, 4.894, 11.017], [10.025, 1.533, 5.808], [1.869, 0.663, 10.403], [10.388, 8.161, 15.272], [5.232, 4.707, 9.456], [3.613, 2.255, 6.163], [4.014, 7.165, 10.214], [8.999, 7.104, 10.707], [2.008, 9.774, 22.761], [9.014, 8.103, 23.891], [0.275, 5.666, 22.283], [0.272, 6.397, 20.3], [9.036, 2.801, 21.66], [2.214, 2.446, 14.435], [9.023, 4.676, 22.788], [3.634, 5.799, 18.182], [5.468, 7.668, 20.031], [7.264, 6.858, 24.019], [4.252, 6.259, 16.264], [7.275, 1.279, 21.476], [5.512, 1.71, 23.465], [2.022, 4.981, 16.997], [0.395, 9.046, 20.506], [3.269, 2.722, 16.129], [4.286, 6.702, 12.813], [6.422, 3.907, 17.038], [3.755, 0.375, 23.298], [7.256, 0.374, 23.31], [5.511, 8.111, 23.884], [5.956, 9.721, 19.73], [3.773, 3.715, 21.317], [8.904, 2.141, 19.479], [6.216, 9.548, 14.941], [3.766, 9.297, 24.601], [2.259, 9.819, 18.864], [9.014, 1.706, 23.481], [2.358, 10.132, 16.742], [5.08, 2.454, 17.616], [4.059, 0.083, 19.668], [3.775, 5.669, 22.281], [3.712, 6.321, 20.269], [2.013, 1.71, 23.463], [7.323, 6.944, 20.42], [2.003, 7.204, 22.084], [8.514, 3.051, 17.502], [3.741, 1.121, 21.42], [10.484, 3.553, 17.724], [7.058, 1.504, 17.61], [1.985, 2.772, 21.64], [5.525, 4.683, 22.778], [9.292, 7.522, 18.26], [0.254, 0.372, 23.308], [5.505, 7.203, 22.079], [3.764, 6.856, 24.022], [3.802, 3.781, 18.436], [0.26, 9.292, 24.61], [1.933, 2.168, 19.632], [7.317, 0.738, 19.48], [7.254, 9.296, 24.61], [4.694, 8.152, 18.114], [2.024, 4.68, 22.78], [0.265, 6.852, 24.028], [7.255, 3.81, 21.2], [7.279, 5.667, 22.281], [0.257, 3.79, 21.237], [8.739, 9.908, 19.472], [2.046, 7.078, 18.325], [5.513, 9.776, 22.749], [5.296, 8.009, 16.291], [4.138, 0.62, 17.603], [1.899, 2.974, 17.757], [9.164, 7.976, 20.091], [5.519, 2.8, 21.681], [2.01, 8.106, 23.89], [2.664, 4.621, 13.873], [8.407, 4.968, 18.147], [0.201, 1.28, 21.493], [9.017, 7.2, 22.083], [9.008, 9.77, 22.764], [2.008, 7.967, 20.13], [4.248, 10.257, 13.788], [0.504, 2.445, 11.533], [6.873, 5.559, 17.56], [5.666, 5.873, 18.78], [0.808, 8.034, 13.822], [3.781, 8.853, 20.663], [8.925, 8.727, 14.958], [5.126, 9.165, 11.802], [7.701, 9.237, 12.547], [0.108, 6.637, 15.768], [6.922, 6.827, 16.396], [1.154, 1.155, 17.246], [4.848, 2.236, 12.031], [3.29, 1.876, 12.826], [0.043, 5.872, 17.972], [7.805, 9.836, 14.192], [5.785, 1.023, 12.787], [3.835, 4.972, 12.633], [2.299, 6.365, 15.299], [3.583, 8.726, 15.43], [0.294, 0.482, 19.423], [8.591, 3.044, 15.521]]}, "structure_after_r2SCAN": {"cell_angstrom": [10.5, 10.5, 30.0], "elements": "Si O Si O O O O Si Si Si O Si Si O O O O O Si O O O Si Si O O Si O O Si Si O Si O O O O O Si O O Si O O O O O Si Si O O O O Si Si O O O O O O Si Si O O O O Si O Si O O O Hf Hf O Hf Hf O Hf Hf O O O O O O O O O Hf Hf Hf O O O O O O O Hf Hf Hf Hf O O O O Hf O O O Hf O O Hf O O O O O Hf O O O O O Hf O O O O Hf O Hf Hf Hf Hf O O O O O Hf Ho O Ge O O O O O O O O O Ge O Ho Ge O Ge Ho O Ho O", "tags": "1111100100001101100111010101011000010011100001010010110000011100101110112221112112112111112221111212111212121111121222121121221211121111121112211111111111111111111111", "positions_angstrom": [[7.517, 6.682, 10.215], [2.456, 0.874, 14.763], [4.05, 8.036, 11.559], [8.462, 1.122, 13.999], [4.477, 2.415, 10.214], [4.228, 0.771, 6.337], [3.615, 0.023, 8.692], [-0.029, 6.707, 10.465], [8.544, 1.323, 6.453], [1.654, 8.799, 6.957], [7.317, 7.693, 6.434], [6.32, 3.353, 6.489], [1.129, 8.845, 12.357], [6.868, 2.979, 10.514], [10.498, 6.438, 8.878], [0.573, 9.446, 16.011], [0.434, 5.331, 11.22], [3.289, 8.769, 6.788], [4.272, 9.977, 7.307], [7.155, 10.572, 10.118], [9.179, 3.884, 10.143], [0.565, 10.369, 12.384], [1.027, 1.058, 6.168], [5.666, 3.213, 9.448], [3.034, 5.487, 8.354], [7.297, 5.417, 11.199], [7.544, 6.204, 7.077], [6.601, 7.958, 10.513], [8.376, 9.32, 8.317], [8.978, 2.677, 14.078], [7.955, 3.928, 11.243], [3.107, 3.1, 7.463], [0.102, 6.146, 7.299], [7.594, 2.522, 5.904], [7.888, 10.376, 6.037], [8.419, 3.428, 12.691], [9.104, 5.886, 6.77], [1.35, 9.315, 8.499], [0.251, 3.852, 10.531], [9.76, 0.375, 10.235], [2.779, 8.899, 12.231], [2.081, 4.222, 7.998], [1.308, 1.248, 7.774], [0.946, 4.78, 6.991], [2.177, 1.953, 5.39], [5.132, 4.075, 12.642], [8.712, 1.345, 8.098], [6.634, 9.443, 11.175], [7.343, 9.203, 7.037], [6.665, 4.953, 6.497], [5.145, 2.417, 19.407], [1.139, 9.95, 5.91], [0.106, 2.774, 14.129], [3.886, 5.669, 9.711], [8.544, 0.18, 9.221], [5.803, 9.532, 7.429], [6.145, 2.661, 7.968], [0.892, 7.412, 6.649], [7.179, 6.339, 8.656], [0.834, 7.932, 11.059], [1.274, 3.678, 9.3], [0.454, 0.933, 11.168], [2.012, 0.276, 8.885], [4.918, 3.121, 5.652], [3.141, 5.031, 10.999], [10.025, 1.533, 5.808], [1.843, 0.729, 10.38], [10.177, 8.438, 15.166], [5.228, 4.797, 9.405], [3.613, 2.255, 6.163], [3.975, 7.278, 10.114], [8.97, 7.202, 10.664], [1.714, 10.311, 22.54], [8.72, 8.64, 23.67], [-0.019, 6.203, 22.062], [0.004, 6.918, 20.078], [8.74, 3.333, 21.451], [2.078, 2.758, 14.31], [8.729, 5.214, 22.568], [3.366, 6.217, 18.035], [5.178, 8.207, 19.824], [6.97, 7.395, 23.798], [4.011, 6.621, 16.124], [6.985, 1.817, 21.262], [5.218, 2.248, 23.244], [1.762, 5.384, 16.869], [0.108, 9.568, 20.293], [3.107, 3.165, 15.948], [4.336, 6.904, 12.707], [6.2, 4.377, 16.884], [3.461, 0.912, 23.077], [6.962, 0.912, 23.089], [5.217, 8.648, 23.664], [5.657, 10.234, 19.539], [3.476, 4.256, 21.1], [8.618, 2.626, 19.286], [5.998, 9.851, 14.774], [3.472, 9.834, 24.38], [1.967, 10.308, 18.69], [8.72, 2.244, 23.26], [2.151, 10.482, 16.606], [4.833, 2.915, 17.402], [3.759, 0.61, 19.492], [3.48, 6.206, 22.06], [3.419, 6.848, 20.056], [1.719, 2.248, 23.242], [7.041, 7.504, 20.174], [1.709, 7.741, 21.864], [8.26, 3.512, 17.361], [3.452, 1.674, 21.214], [10.234, 3.966, 17.566], [6.787, 1.964, 17.412], [1.692, 3.307, 21.443], [5.231, 5.22, 22.557], [9.1, 8.01, 18.02], [-0.041, 0.91, 23.087], [5.211, 7.74, 21.858], [3.47, 7.393, 23.801], [3.549, 4.214, 18.251], [-0.034, 9.83, 24.389], [1.656, 2.625, 19.434], [7.024, 1.223, 19.286], [6.96, 9.833, 24.389], [4.418, 8.668, 17.89], [1.73, 5.218, 22.559], [-0.029, 7.389, 23.807], [6.962, 4.352, 20.973], [6.985, 6.204, 22.06], [-0.036, 4.323, 21.01], [8.459, 10.406, 19.228], [1.797, 7.554, 18.085], [5.219, 10.313, 22.528], [5.051, 8.361, 16.112], [3.872, 1.078, 17.43], [1.646, 3.381, 17.572], [8.89, 8.486, 19.84], [5.224, 3.337, 21.466], [1.716, 8.643, 23.669], [2.542, 4.948, 13.778], [8.18, 5.441, 18.011], [-0.095, 1.81, 21.268], [8.723, 7.737, 21.862], [8.714, 10.307, 22.543], [1.719, 8.472, 19.901], [4.045, 10.481, 13.625], [0.392, 2.516, 11.468], [6.642, 6.018, 17.425], [5.397, 6.373, 18.596], [0.668, 8.165, 13.733], [3.485, 9.375, 20.463], [8.72, 8.964, 14.795], [5.02, 9.362, 11.614], [7.568, 9.466, 12.458], [-0.118, 6.935, 15.686], [6.702, 7.243, 16.218], [0.963, 1.562, 16.991], [4.731, 2.457, 11.984], [3.128, 2.167, 12.678], [-0.189, 6.297, 17.855], [7.614, 10.11, 14.087], [5.636, 1.218, 12.725], [3.805, 5.199, 12.62], [2.065, 6.687, 15.178], [3.348, 9.029, 15.21], [-0.007, 0.976, 19.237], [8.403, 3.366, 15.389]]}, "notes_on_the_results": {"known_limit": "Where our DFT code holds a lanthanide's 4f shell in the core, it uses pslibrary's PAW files with an added f projector. That projector was set by agreement with VASP, so a repeat in VASP isn't wholly independent. "}, "run_times": ["melt and quench of 2 cells with the learned potential PET-MAD, 64 runs (166 atoms): 2,345 to 5,804 s each on 4 vCPUs (AMD EPYC, Intel Xeon).", "r²SCAN relaxation in our DFT code, 127 runs (166 atoms): 104 to 1,293 s each on 16 vCPUs (AMD EPYC, Intel Xeon).", "HSE06 single point in our DFT code, 4 runs (166 atoms): 643 to 992 s each on 16 vCPUs (AMD EPYC)."]}